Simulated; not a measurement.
{"formula": "AgCrTeF2", "space_group": "P4/mmm", "property": "magnetic ground state among collinear orders", "method": {"name": "r²SCAN", "program": "dft", "known_error": "On oxides and halides that come out as metals without a U in our tests, it told rightly whether a magnet has a net moment or is an antiferromagnet in 25 of 44, and gave moments to 32 of 38 that have no magnetic order. Its competing phases and elements may have used any of our builds. Put on one zero, their energies agreed within 0.13 meV per atom in nine of ten, but about one magnetic run in fifty ended in another state."}, "notes": ["The moments are spins alone, and a site's is that within a sphere whose radius is about 0.4 of its atom's shortest bond.", "The values with spin–orbit coupling rest on a further run, with no atom moved and the spins started along c. All the others leave it out.", "Plain r²SCAN's moments in the antiferromagnetic metals that we tested were about right where the measured ones are large, but 1 to 2 μB too high where those are about 2 μB or less. Plain r²SCAN also gives moments, small or large, to many metals that have no magnetic order.", "Without a U, r²SCAN can turn an insulating oxide or halide with moments into a metal."], "caution": "Some of these results are doubtful; see the notes after them.", "structure": {"cell": {"a": 3.929, "c": 5.833}, "sites": [["Ag", "1a", 0, 0, 0], ["Cr", "1d", 0.5, 0.5, 0.5], ["Te", "1c", 0.5, 0.5, 0], ["F", "2e", 0, 0.5, 0.5]], "relaxed_in": "r²SCAN", "starting_structure": "a calculated one from the Alexandria database"}, "values": {"magnetic_order": "antiferromagnetic", "kind_of_order_is_decided_in_this_method": true, "net_moment_μB_per_formula_unit": 0.0, "site_moments_μB": {"Cr": [2.77, -2.77], "Te": [0.04, -0.04]}, "with_spin_orbit": {"sizes_of_spin_moments_μB": {"Cr": 2.78}}, "without_it_on_the_same_k_points": {"sizes_of_spin_moments_μB": {"Cr": 2.78}}, "list_of_orders": [{"order": "the ground state's order (spins opposed in all of the Cr–Cr pairs at 3.94 Å and none at 5.83 Å)", "energy_meV_per_magnetic_atom": -34}, {"order": "spins opposed in half of the Cr–Cr pairs at 3.94 Å and none at 5.83 Å", "energy_meV_per_magnetic_atom": -15.7}, {"order": "parallel spins", "energy_meV_per_magnetic_atom": 0}, {"order": "spins opposed in none of the Cr–Cr pairs at 3.94 Å and all at 5.83 Å", "energy_meV_per_magnetic_atom": 115}, {"order": "spins opposed in all of the Cr–Cr pairs at 3.94 Å and all at 5.83 Å", "energy_meV_per_magnetic_atom": 137}]}, "ground_state": {"method": "r²SCAN", "program": "dft", "energy_above_hull_meV_per_atom": 113}, "notes_on_the_results": {"notes": ["By their coarse meshes of k-points, the list's energies can be several meV off.", "Spins are opposed in all of the Cr–Cr pairs at 3.93 Å and in none at 5.56 Å. The spins form alternating (110) layers, 2.8 Å apart. The pairs that Te or F bridges at over 140° are Cr–F–Cr at 3.93 Å (180°), all opposed; and Cr–Te–Cr at 5.83 Å (180°), all parallel.", "This is the lowest state found from 11 collinear starts. The list's distances and energies, per Cr, are from rougher runs with fewer k-points, on the structure relaxed from parallel spins. With the two compared states relaxed and with the full k-points, this state lies 29 meV per Cr below parallel spins. The list leaves out further states, from +119 up."]}}